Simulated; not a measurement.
{"formula": "Li2CuCl3", "space_group": "Imm2", "property": "band gap", "method": {"name": "HSE06, without phonons or spin–orbit coupling, but for the values that name the coupling", "program": "dft"}, "notes": ["Coordinates of k are in the reciprocal axes of the conventional cell.", "The remaining notes are on the crystal's structure and ground state.", "r²SCAN binds monovalent Cu in halides too weakly against divalent Cu and the metal, by 0.3 to 0.5 eV for each Cu atom in our tests against measurement. So it makes the real CuCl, CuBr and CuI unstable, and halides with less Cu too stable."], "caution": "The crystal's structure or ground state is in some doubt; see the notes after the results.", "values": {"band_gap_eV": 4.16, "gap_type": "direct", "valence_top_at": "Γ", "conduction_bottom_at": "Γ", "least_direct_gap_eV": 4.16, "band_gap_with_spin_orbit_eV": 4.13}, "structure": {"cell": {"a": 3.851, "b": 11.508, "c": 5.399}, "sites": [["Li", "4d", 0, 0.3345, 0], ["Cu", "2a", 0, 0, -0.0019], ["Cl", "2b", 0, 0.5, 0.741], ["Cl", "4d", 0, 0.1656, 0.7507]], "relaxed_in": "r²SCAN", "starting_structure": "a calculated one from the Alexandria database"}, "ground_state": {"method": "r²SCAN", "program": "dft", "energy_above_hull_meV_per_atom": 22, "band_gap_eV": 2.72, "magnetic_order": "none"}, "notes_on_the_results": {"notes": ["The valence bands are as high at the zone-boundary point k = (0, 1, 0), to within 0.01 eV.", "The gap with spin–orbit coupling is HSE06's, less the 0.03 eV that the coupling takes from the gap in r²SCAN on this structure.", "The remaining notes are on the crystal's structure and ground state.", "Learned potentials relaxed some other structures of this formula and put them higher, and DFT didn't calculate them, so one may still be lower."], "on_the_method": {"known_error": "In our tests on ten ionic halides to which it gave 4 to 6 eV, HSE06 was 1.1 to 2.6 eV narrower than the measured band gap."}}, "run_times": {"this_property": ["HSE06 single point with band energies (6 atoms, 72 k-points, bands at 2 k-points): 12 s on 16 vCPUs (Intel Xeon).", "r²SCAN+SOC single point with band energies (6 atoms, 72 k-points, with a search for the band edges over many further k-points): 13 s on 16 vCPUs (Intel Xeon).", "Together these used 6.7 vCPU-minutes.", "Of these, the runs added for a study of the band edges with spin–orbit coupling (methods run: r²SCAN+SOC) used 3.5 vCPU-minutes.", "A calculation may also rest on runs that weren't added for it."]}}